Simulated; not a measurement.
{"formula": "Hf3NbO", "space_group": "Pm-3m", "property": "plasma frequency and Fermi velocity", "method": {"name": "r²SCAN", "program": "The DFT code and BoltzTraP2 26.3.1", "known_error": "In our tests on 28 metals, its plasma frequencies missed the measured ones by 13% in the median and were mostly too high, most of all in the magnets Fe and FeSn, at 1.7 and 2.6 times the measured."}, "notes": ["BoltzTraP2 interpolated the bands from 110 irreducible k-points. The sums over the Fermi surface are at 300 K, without spin–orbit coupling. The plasma frequency is Drude's, unscreened. All electrons are taken to have one mean free path λ, which isn't calculated. Correlations that make electrons heavier are left out."], "values": {"plasma_frequency_eV": 4.62, "rms_fermi_velocity_1e5_m_per_s": 5.44, "resistivity_times_mean_free_path_1e-16_ohm_m2": 12.9}, "structure": {"cell": {"a": 4.442}, "sites": [["Hf", "3c", 0, 0.5, 0.5], ["Nb", "1a", 0, 0, 0], ["O", "1b", 0.5, 0.5, 0.5]], "relaxed_in": "r²SCAN", "starting_structure": "a calculated one from the Alexandria database"}, "ground_state": {"method": "r²SCAN", "program": "dft", "energy_above_hull_meV_per_atom": 87, "magnetic_order": "none"}, "notes_on_the_results": {"notes": ["On their own k-mesh, these sums have 0.48 states per eV and atom at the Fermi level."]}, "run_times": {"this_property": ["r²SCAN single point with band energies, 3 runs (5 atoms, 500 k-points): from 8 s (bands at 44 k-points) to 22 s (bands at 320 k-points) on 4 vCPUs (AMD EPYC), summing to 40 s.", "BoltzTraP2, band interpolation and Boltzmann transport, 2 runs (5 atoms, 6 bands): 6 s (110 irreducible k-points) and 7 s (44 irreducible k-points) on 4 vCPUs (Intel Xeon).", "Together these used 3.5 vCPU-minutes."]}}